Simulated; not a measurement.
{"series": "Bi_ad in monolayer WSe₂", "what_changes": "the biaxial strain", "about": "These values are gathered from the members' own records, and the series may have further members that aren't given here. A pair of members is compared in the methods that have both. The methods disagree on it if two put it in opposite orders, each by more than any stated margin, and it's otherwise too close to tell if one is within that margin. Signs are counted likewise. A percentage is null where the mean size is within the margin. Agreement between methods doesn't show that they're right.", "quantities": [{"quantity": "the neutral defect's formation energy, with every element from its own phase, in eV", "methods_and_checks": ["Plane-wave DFT, of single defects or pairs in free-standing monolayers, in cells of 72 to 252 sites at Γ, with no spin–orbit coupling. Each charge's lowest shape and spin was searched for, and charged cells are corrected to a lone defect. HSE06, r²SCAN+rVV10 and rev-vdW-DF2 are relaxed on their own lattices. The screened hybrid, whose exact exchange follows the sheet's screening, is a single point on HSE06's structure. X_Y is X on a site of Y, v a vacancy, ad an adatom and i an interstitial. The levels missed their lab check, by about 15% of the gap against 12 that were measured on substrates, and ordered those no better than chance. HSE06's type of doping was right in 24 of 26 cases. No formation energy was checked against a measurement."], "members": [{"member": "-2%", "HSE06": 2.25, "r²SCAN+rVV10": 2.26, "rev-vdW-DF2": 2.45}, {"member": "0%", "HSE06": 2.24, "r²SCAN+rVV10": 2.26, "rev-vdW-DF2": 2.45}, {"member": "+2%", "HSE06": 2.24, "r²SCAN+rVV10": 2.25, "rev-vdW-DF2": 2.44}, {"member": "+4%", "HSE06": 2.24, "r²SCAN+rVV10": 2.25, "rev-vdW-DF2": 2.43}], "agreement": {"margin": 0.1, "all methods": {"on_each_member's_sign": {"agree": 4, "disagree": 0}, "on_each_pair's_order": {"agree": 0, "disagree": 0, "too_close_to_tell": 6}}, "r²SCAN+rVV10 against HSE06": {"on_each_member's_sign": {"agree": 4, "disagree": 0}, "on_each_pair's_order": {"agree": 0, "disagree": 0, "too_close_to_tell": 6}, "mean_difference": 0.0125, "mean_absolute_difference_as_percent_of_the_mean_size": 0.6, "mean_absolute_difference_in_changes_between_members_as_percent_of_their_mean_size": null}, "rev-vdW-DF2 against HSE06": {"on_each_member's_sign": {"agree": 4, "disagree": 0}, "on_each_pair's_order": {"agree": 0, "disagree": 0, "too_close_to_tell": 6}, "mean_difference": 0.2, "mean_absolute_difference_as_percent_of_the_mean_size": 8.9, "mean_absolute_difference_in_changes_between_members_as_percent_of_their_mean_size": null}}}, {"quantity": "the (+1/0) level, in eV above the middle of each method's own gap", "methods_and_checks": ["Plane-wave DFT, of single defects or pairs in free-standing monolayers, in cells of 72 to 252 sites at Γ, with no spin–orbit coupling. Each charge's lowest shape and spin was searched for, and charged cells are corrected to a lone defect. HSE06, r²SCAN+rVV10 and rev-vdW-DF2 are relaxed on their own lattices. The screened hybrid, whose exact exchange follows the sheet's screening, is a single point on HSE06's structure. X_Y is X on a site of Y, v a vacancy, ad an adatom and i an interstitial. The levels missed their lab check, by about 15% of the gap against 12 that were measured on substrates, and ordered those no better than chance. HSE06's type of doping was right in 24 of 26 cases. No formation energy was checked against a measurement."], "members": [{"member": "-2%", "note": "HSE06's gap is 2.15 eV.", "HSE06": -0.98, "screened hybrid": -0.98, "r²SCAN+rVV10": -0.9, "rev-vdW-DF2": -0.76}, {"member": "0%", "note": "HSE06's gap is 2.08 eV.", "HSE06": -0.86, "screened hybrid": -0.87, "r²SCAN+rVV10": -0.79, "rev-vdW-DF2": -0.72}, {"member": "+2%", "note": "HSE06's gap is 1.79 eV.", "HSE06": -0.62, "screened hybrid": -0.63, "r²SCAN+rVV10": -0.56, "rev-vdW-DF2": -0.51}, {"member": "+4%", "note": "HSE06's gap is 1.49 eV.", "HSE06": -0.41, "screened hybrid": -0.44, "r²SCAN+rVV10": -0.41, "rev-vdW-DF2": -0.35}], "agreement": {"margin": 0.1, "all methods": {"on_each_member's_sign": {"agree": 4, "disagree": 0}, "on_each_pair's_order": {"agree": 5, "disagree": 0, "too_close_to_tell": 1}}, "screened hybrid against HSE06": {"on_each_member's_sign": {"agree": 4, "disagree": 0}, "on_each_pair's_order": {"agree": 6, "disagree": 0}, "mean_difference": -0.0125, "mean_absolute_difference_as_percent_of_the_mean_size": 1.7, "mean_absolute_difference_in_changes_between_members_as_percent_of_their_mean_size": 4.6}, "r²SCAN+rVV10 against HSE06": {"on_each_member's_sign": {"agree": 4, "disagree": 0}, "on_each_pair's_order": {"agree": 6, "disagree": 0}, "mean_difference": 0.0525, "mean_absolute_difference_as_percent_of_the_mean_size": 7.3, "mean_absolute_difference_in_changes_between_members_as_percent_of_their_mean_size": 12.8}, "rev-vdW-DF2 against HSE06": {"on_each_member's_sign": {"agree": 4, "disagree": 0}, "on_each_pair's_order": {"agree": 5, "disagree": 0, "too_close_to_tell": 1}, "mean_difference": 0.133, "mean_absolute_difference_as_percent_of_the_mean_size": 18.5, "mean_absolute_difference_in_changes_between_members_as_percent_of_their_mean_size": 26.2}}}, {"quantity": "the (0/-1) level, in eV above the middle of each method's own gap", "methods_and_checks": ["Plane-wave DFT, of single defects or pairs in free-standing monolayers, in cells of 72 to 252 sites at Γ, with no spin–orbit coupling. Each charge's lowest shape and spin was searched for, and charged cells are corrected to a lone defect. HSE06, r²SCAN+rVV10 and rev-vdW-DF2 are relaxed on their own lattices. The screened hybrid, whose exact exchange follows the sheet's screening, is a single point on HSE06's structure. X_Y is X on a site of Y, v a vacancy, ad an adatom and i an interstitial. The levels missed their lab check, by about 15% of the gap against 12 that were measured on substrates, and ordered those no better than chance. HSE06's type of doping was right in 24 of 26 cases. No formation energy was checked against a measurement."], "members": [{"member": "-2%", "note": "HSE06's gap is 2.15 eV.", "HSE06": 1.25, "screened hybrid": 1.22, "r²SCAN+rVV10": 1.17, "rev-vdW-DF2": 0.96}, {"member": "0%", "note": "HSE06's gap is 2.08 eV. At the charge -1 the carrier is lower when spread over the cell in HSE06 and r²SCAN+rVV10, where a higher state that holds it is counted.", "HSE06": 1.35, "screened hybrid": 1.34, "r²SCAN+rVV10": 1.21, "rev-vdW-DF2": 0.92}, {"member": "+2%", "note": "No such level was found in or near the gap."}, {"member": "+4%", "note": "No such level was found in or near the gap."}], "agreement": {"margin": 0.1, "all methods": {"on_each_member's_sign": {"agree": 2, "disagree": 0}, "on_each_pair's_order": {"agree": 0, "disagree": 0, "too_close_to_tell": 1}}, "screened hybrid against HSE06": {"on_each_member's_sign": {"agree": 2, "disagree": 0}, "on_each_pair's_order": {"agree": 0, "disagree": 0, "too_close_to_tell": 1}, "mean_difference": -0.02, "mean_absolute_difference_as_percent_of_the_mean_size": 1.5, "mean_absolute_difference_in_changes_between_members_as_percent_of_their_mean_size": 20.0}, "r²SCAN+rVV10 against HSE06": {"on_each_member's_sign": {"agree": 2, "disagree": 0}, "on_each_pair's_order": {"agree": 0, "disagree": 0, "too_close_to_tell": 1}, "mean_difference": -0.11, "mean_absolute_difference_as_percent_of_the_mean_size": 8.5, "mean_absolute_difference_in_changes_between_members_as_percent_of_their_mean_size": 60.0}, "rev-vdW-DF2 against HSE06": {"on_each_member's_sign": {"agree": 2, "disagree": 0}, "on_each_pair's_order": {"agree": 0, "disagree": 0, "too_close_to_tell": 1}, "mean_difference": -0.36, "mean_absolute_difference_as_percent_of_the_mean_size": 27.7, "mean_absolute_difference_in_changes_between_members_as_percent_of_their_mean_size": 140.0}}}]}